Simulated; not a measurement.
{"formula": "Ba3In2O6", "space_group": "I4/mmm", "property": "point defect", "of": {"defect": "interstitial In"}, "method": {"name": "DD-RSH-CAM supercell at one k-point, with the atoms held where r²SCAN left them after a search in PBEsol, and corrected for its size", "program": "VASP 6.6.1, with our DFT code for the band gap and the permittivities, and pydefect 0.10.1 for the correction", "known_error": "This sort of defect wasn't checked systematically, but donors' levels deeper than 0.1 eV were 0.4 eV from measured ones on average, and anion vacancies' 0.2 eV."}, "notes": ["Charges from +3 to +1 were calculated, in a supercell of 99 atoms whose images lie 12.6 Å apart. There, at one mean-value k-point, away from Γ, VASP relaxed eight defect structures with PBEsol, and then, with r²SCAN, the best at each charge that the defect held. A relaxation stops, often at its first step in the second functional, once it is predicted to gain under 4 meV more in the first or 8 meV in the second, and that gain is counted. One that runs out of steps may have up to 50 meV left. The size correction (after Kumagai and Oba) uses a static permittivity of 17 to 25 by axis.", "VASP then ran DD-RSH-CAM on four of the defect's structures and on the perfect cell, with the atoms held. Those are the states that were stable in r²SCAN or might become so, and the hybrid hasn't tested any other charge. The valence-band top is the perfect cell's highest level, moved by r²SCAN's step from its k-point to the true top, and the gap of 3.1 eV is DD-RSH-CAM's by our DFT code. DD-RSH-CAM's share of exact exchange falls from 100% at short range to 24% at long range, which is the inverse of the crystal's electronic permittivity, and is half way between at 0.4 Å.", "Only its likeliest places were calculated, so a lower one may have been missed. Only the nearest neighbours are listed, so longer bonds may be left out.", "The remaining notes are on the crystal's structure and ground state.", "The gap of an oxide of Zn, Cd, In or tetravalent Sn in r²SCAN is often half the real one."], "caution": "Some of these results are doubtful; see the notes after them.", "values": {"host_band_gap_eV": 3.1, "stable_charges": [3, 2, 1, 0], "further_charges_may_be_stable": true, "transition_levels": [{"charges": "+3/+2", "above_valence_band_eV": 3.01, "below_conduction_band_eV": 0.09, "kind": "shallow donor"}, {"charges": "+2/+1", "above_valence_band_eV": 3.06, "below_conduction_band_eV": 0.04, "kind": "shallow donor"}, {"charges": "+1/0", "above_valence_band_eV": 3.09, "below_conduction_band_eV": 0.01, "kind": "shallow donor"}]}, "structure": {"cell": {"a": 4.203, "c": 21.653}, "sites": [["Ba", "2a", 0, 0, 0], ["Ba", "4e", 0, 0, 0.1831], ["In", "4e", 0, 0, 0.3977], ["O", "4e", 0, 0, 0.3016], ["O", "8g", 0, 0.5, 0.084]], "relaxed_in": "r²SCAN", "starting_structure": "a measured one from the Crystallography Open Database"}, "ground_state": {"method": "r²SCAN", "program": "our DFT code", "energy_above_hull_meV_per_atom": 0, "magnetic_order": "none"}, "notes_on_the_results": {"notes": ["As the Fermi level rises through the gap, the defect's charge goes from +3 to +2, then +1, then 0. (+3/+2) is shallow: no deeper state of its electron was found, and a hydrogen-like model with a calculated band mass of 0.37 free-electron masses binds it by roughly 0.094 eV. (+2/+1) is shallow: no deeper state of its electron was found, and a hydrogen-like model with a calculated band mass of 0.37 free-electron masses binds it by roughly 0.042 eV. (+1/0) is shallow: no supercell had that charge, and a hydrogen-like model with a calculated band mass of 0.37 free-electron masses binds it by roughly 0.01 eV. No negative state was found to be stable in the gap.", "Counting from the valence-band top, the study from r²SCAN's energies, in HSE06's gap of 2.1 eV, has (+3/+2) shallow, about 0.094 eV from the conduction-band bottom by a hydrogen-like model; (+2/+1) shallow, about 0.042 eV from the conduction-band bottom by a hydrogen-like model; (+1/0) shallow, about 0.01 eV from the conduction-band bottom by a hydrogen-like model.", "At a charge of +3, it has 4 O at 2.08 Å.", "No run was made at a charge of 0, so a deeper state there isn't ruled out. No run was made at a negative charge, since the search stops where PBEsol shows no level of the defect's own for more electrons, so such a state isn't ruled out.", "These further numbers aren't settled. Another state at a charge of +2 isn't counted, since some of the charge is in a band. If it is counted, then by DD-RSH-CAM's own states, at +3, +2 and +1, (+3/+2) lies 0.09 eV below the conduction-band bottom. The energy of so spread an electron depends on the cell. At its one k-point, the perfect crystal's lowest empty level lies 0.42 eV above the conduction-band bottom, and the electron gains up to 0.35 eV by exchange with itself.", "A shallow level's depth isn't the hybrid's own, since the model takes its mass and permittivity from the study in r²SCAN. In our tests on nine oxides of Zn, Cd or main-group metals, DD-RSH-CAM's gap was always wider than the measured one, by 0.7 eV on average. So this gap may be too wide, and levels may lie nearer one edge or both than is given."]}, "run_times": {"this_property": ["Our DFT code, r²SCAN DFPT permittivity and Born charges with their ground state (11 atoms, 100 k-points, further k-points of its own for the field's response): 10 s on 16 vCPUs (AMD EPYC).", "Our DFT code, RPA@r²SCAN dielectric matrix at one q-point with its ground state (11 atoms, 9 k-points, 798 empty bands, 150 eV screening cutoff): 16 s on 16 vCPUs (AMD EPYC).", "Our DFT code, DD-RSH-CAM single point (11 atoms, 147 k-points): 66 s on 16 vCPUs (AMD EPYC).", "Our DFT code, DD-RSH-CAM's screened stand-in single point with band energies (11 atoms, 147 k-points, bands at 2 k-points): 2.4 min on 16 vCPUs (AMD EPYC).", "Our DFT code, r²SCAN single point (11 atoms, 64 k-points): 6 s on 4 vCPUs (AMD EPYC).", "Our DFT code, HSE06 single point with band energies (11 atoms, 147 k-points, bands at 2 k-points): 84 s on 16 vCPUs (AMD EPYC).", "Our DFT code, r²SCAN single point with band energies (11 atoms, 147 k-points, bands at 4 k-points): 22 s on 4 vCPUs (Intel Xeon).", "Our DFT code, r²SCAN DFPT Γ-point phonons, permittivity and Born charges with their ground state (11 atoms, 100 k-points, further k-points of its own for the field's response): 35 s on 16 vCPUs (AMD EPYC).", "pydefect, finite-size charge corrections, 18 runs: 2 to 3 s each on 4 vCPUs, summing to 46 s.", "Its runs, timed or not, include those on the perfect crystal, and the semilocal search for the defect's structures."]}}